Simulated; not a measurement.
{"material": "amorphous Ta₇₄Bi₁₄Ti₁₂ oxide", "nominal_atomic_percent": {"Bi": 4.24, "O": 69.7, "Ta": 22.42, "Ti": 3.64}, "how_its_cells_were_made": "The learned potential PET-MAD-S 1.6 cooled 6 melts of about 99 atoms (starting temperature 4000 to 4400 K) at 88 to 98 K/ps, with its pressure corrected to DFT's, to 45% of their starting temperature, and then to 300 K in a few ps. VASP, in r²SCAN+rVV10 without spin, then relaxed each glass's atoms and volume at 0 K. Springs kept the hot anions from pairing. So fast a quench leaves more disorder than a real glass has, and the composition may really crystallise or unmix.", "cell": "Number 3 of 6. One cell's values scatter about the glass's.", "atoms_in_the_cell": {"Bi": 4, "O": 69, "Ta": 22, "Ti": 4}, "structure": {"method": "A learned potential's quench, last relaxed in r²SCAN+rVV10 by our DFT code.", "cubic_cell_side_angstrom": 11.166, "positions_angstrom": {"Bi": [[6.19, 4.15, 2.09], [10.02, 9.41, 9.52], [3.16, 2.41, 3.72], [0.45, 8.24, 6.56]], "O": [[1.16, 10.25, 2.73], [10.78, 5.8, 2.61], [0.74, 2.71, 8.27], [0.51, 8.63, 8.61], [1.93, 7.97, 4.31], [9.36, 1.28, 4.4], [4.89, 9.41, 7.4], [6.47, 5.67, 5.62], [8.03, 9.84, 0.16], [6.42, 3.11, 8.6], [4.96, 3.28, 4.59], [10.75, 4.16, 5.21], [6.22, 6.96, 1.91], [9.01, 7.31, 1.66], [7.33, 9.23, 2.86], [4.15, 10.85, 2.44], [3.95, 2.27, 9.3], [2.76, 7.73, 7.88], [4.39, 2.94, 1.98], [9.52, 7.85, 6.72], [1.48, 7.16, 0.68], [8.04, 4.6, 10.55], [10.1, 5.0, 8.78], [5.88, 0.88, 7.3], [10.78, 0.15, 10.41], [8.67, 1.86, 9.63], [8.85, 6.18, 4.6], [7.38, 7.33, 10.54], [2.93, 10.64, 5.01], [8.36, 10.78, 6.28], [3.63, 6.33, 6.12], [1.82, 5.85, 9.59], [9.7, 2.08, 7.18], [3.48, 8.46, 10.37], [10.01, 7.01, 10.34], [3.3, 1.66, 6.66], [2.24, 3.6, 11.03], [0.03, 5.01, 0.2], [1.84, 3.71, 2.57], [0.75, 1.61, 5.77], [6.94, 8.48, 6.0], [3.64, 0.93, 0.4], [0.27, 10.34, 5.86], [9.7, 0.49, 1.8], [4.41, 5.75, 3.58], [4.25, 6.01, 9.38], [10.39, 11.08, 8.01], [3.94, 6.06, 1.01], [2.28, 10.62, 7.92], [7.15, 10.02, 8.67], [8.12, 3.65, 3.58], [4.35, 4.23, 7.19], [5.65, 9.51, 0.75], [5.52, 3.7, 11.06], [10.73, 9.0, 0.7], [2.37, 3.83, 5.24], [7.64, 2.73, 1.19], [10.99, 2.82, 10.48], [6.97, 0.76, 2.83], [1.85, 10.3, 0.13], [4.56, 10.47, 9.84], [5.81, 10.77, 5.02], [1.46, 4.84, 7.51], [4.73, 8.67, 3.67], [0.96, 1.46, 1.3], [7.73, 6.24, 7.9], [6.38, 1.11, 10.69], [3.23, 8.59, 1.77], [10.21, 3.18, 2.37]], "Ta": [[4.77, 5.05, 5.32], [4.77, 2.38, 7.69], [3.14, 5.82, 7.92], [8.62, 1.74, 2.68], [3.86, 2.7, 0.06], [3.64, 10.13, 0.54], [6.51, 10.48, 10.37], [0.63, 3.29, 1.26], [8.49, 6.12, 9.61], [10.42, 1.57, 9.02], [10.86, 6.85, 0.93], [7.51, 8.22, 1.21], [7.2, 2.87, 10.26], [2.68, 9.37, 3.56], [6.58, 10.32, 6.75], [0.21, 10.77, 1.14], [10.0, 0.58, 6.08], [0.52, 4.39, 9.41], [5.87, 10.36, 3.23], [3.47, 9.34, 8.54], [7.96, 6.97, 6.14], [9.73, 4.72, 3.77]], "Ti": [[3.02, 6.71, 10.83], [0.98, 3.46, 6.23], [2.04, 0.31, 6.29], [4.51, 7.16, 2.46]]}}, "density": {"method": "The volume that VASP's r²SCAN+rVV10 gave after the learned potential's quench.", "known_error": "It was 4% from the measured density (root mean square) in 45 oxide glasses and dense films.", "g_per_cm3": 7.29}, "thermal_conductivity": {"method": "Calculated by the harmonic theory of Allen and Feldman, in r²SCAN+rVV10 without spin, by our plane-wave PAW DFT code. That relaxed the cell's atoms again at its volume, to 0.003 eV/Å, and found its force constants by perturbation theory, at 500 eV and Γ. They were interpolated to 4×4×4 wavevectors, with the long-ranged forces of the Born charges. A mode's diffusivity sums its couplings to the others by the heat flux, and we gave that sum's delta function a Gaussian's standard deviation of 1.1 meV, which is four spacings of the lower half of the modes. The modes have Bose–Einstein statistics, and the structure is frozen at every temperature. Anharmonicity, the long free paths of sound waves, any electrons' heat and a film's interfaces are left out.", "known_error": "It usually reads low, and it failed its check on films. For about 55 bulk oxide glasses at room temperature, it gave a median 0.8 of the measured value, and 0.65 to 1.1 for eight in ten. About a quarter of those were measured as diffusivities, which we multiplied by our own heat capacities. For 19 oxide and nitride films the median was 0.8 too, but that range was 0.5 to 1.6, and it predicted the changes between one laboratory's films no better than assuming none. In–Zn and In–Ga–Zn oxides read 0.45 to 0.75, and no oxide of Hf or Zr could be checked. Other temperatures are nearly unchecked, and the cold values can be much lower still, as Si₃N₄'s was at 100 K.", "at_300_k_w_per_m_k": 0.675, "along_x_y_and_z_at_300_k_w_per_m_k": [0.686, 0.658, 0.68], "by_temperature_w_per_m_k": {"100 K": 0.356, "150 K": 0.477, "200 K": 0.564, "250 K": 0.628, "300 K": 0.675, "400 K": 0.737, "500 K": 0.774, "600 K": 0.797}}, "dielectric_response": {"method": "Perturbation theory in r²SCAN+rVV10 by our DFT code, on a shifted 2×2×2 mesh, with the ions' part from the harmonic modes at Γ. One soft mode can dominate that part in a cell.", "known_error": "These weren't themselves checked against measurements. In 356 oxide cells both constants were a median 2% above those of a method in VASP, whose static constant erred by about 25% against measured oxides. That one was 1.6 to 1.8 times too high for five of nine films with much La or Zr, and only 0.4 to 0.6 of the four highest measured constants, those of Nb₂O₅, SrTa₂O₆, LaLuO₃ and a bismuth borate.", "electronic_dielectric_constant": 4.53, "static_dielectric_constant": 23.2, "mean_born_charges_e": {"Bi": 4.13, "O": -2.56, "Ta": 6.35, "Ti": 5.13}}, "run_times": ["r²SCAN+rVV10 relaxation, perturbation theory with a field and Allen–Feldman sums in our DFT code (99 atoms): 625 s on 16 vCPUs (AMD EPYC)."]}